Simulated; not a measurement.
{"material": "amorphous Fe₈₀B₈Si₇P₅", "nominal_atomic_percent": {"B": 8.0, "Fe": 80.0, "P": 5.0, "Si": 7.0}, "how_its_cells_were_made": "The learned potential PET-OMat-S 1.0 cooled 4 melts of about 100 atoms (starting temperature 2300 to 2700 K) at 64 to 74 K/ps, with its pressure corrected to DFT's, to 45% of their starting temperature, and then to 300 K in a few ps. VASP, in r²SCAN at one k-point, with collinear spin from a ferromagnetic start, then relaxed each glass's atoms and volume at 0 K. So fast a quench leaves more disorder than a real glass has, and the composition may really crystallise or unmix.", "cell": "Number 1 of 4. One cell's values scatter about the glass's.", "atoms_in_the_cell": {"B": 7, "Fe": 78, "P": 5, "Si": 7}, "structure": {"method": "A learned potential's quench, relaxed in r²SCAN by VASP.", "cubic_cell_side_angstrom": 10.356, "positions_angstrom": {"B": [[0.81, 7.04, 2.38], [1.94, 7.73, 8.71], [5.04, 5.46, 6.68], [1.06, 0.49, 7.71], [7.2, 7.78, 9.25], [8.94, 2.96, 0.79], [6.7, 9.79, 3.1]], "Fe": [[3.21, 4.33, 6.42], [2.52, 6.44, 3.46], [10.2, 2.58, 3.5], [2.22, 8.88, 3.0], [3.9, 10.15, 4.96], [2.83, 7.94, 5.38], [5.61, 7.16, 5.7], [6.88, 2.38, 1.47], [1.87, 1.55, 4.18], [4.02, 2.4, 4.89], [4.84, 9.42, 2.37], [3.81, 8.05, 9.34], [9.86, 2.29, 7.63], [5.73, 3.39, 6.49], [10.03, 1.28, 5.6], [8.56, 9.12, 3.14], [1.58, 3.73, 8.1], [5.71, 8.66, 0.2], [9.63, 4.64, 7.11], [1.33, 5.86, 5.77], [7.19, 10.33, 1.21], [8.14, 5.95, 8.78], [9.1, 6.74, 2.85], [5.46, 4.6, 8.56], [4.59, 7.51, 3.74], [5.68, 6.93, 8.13], [7.66, 1.06, 6.95], [6.95, 5.56, 3.98], [0.27, 7.82, 4.38], [9.85, 6.0, 0.68], [8.04, 1.07, 3.86], [9.33, 1.17, 1.7], [7.92, 7.5, 4.86], [1.42, 1.06, 1.54], [4.55, 5.12, 4.62], [0.44, 1.58, 9.75], [8.28, 3.11, 5.49], [5.87, 2.1, 9.12], [0.51, 5.12, 3.22], [7.25, 5.46, 6.46], [9.35, 6.99, 6.7], [7.43, 4.2, 0.02], [9.07, 9.48, 5.56], [0.71, 3.47, 5.63], [4.88, 0.9, 7.04], [0.1, 8.77, 1.56], [7.46, 8.38, 7.21], [2.75, 4.88, 1.68], [8.13, 7.96, 0.71], [4.13, 3.09, 2.51], [5.63, 1.15, 3.17], [6.58, 7.74, 2.51], [5.94, 6.3, 0.06], [8.27, 1.71, 9.62], [3.98, 7.31, 1.42], [7.19, 9.89, 9.08], [5.19, 5.38, 2.28], [9.63, 7.93, 9.19], [3.27, 6.62, 7.31], [2.82, 3.02, 0.06], [1.69, 7.23, 0.43], [0.67, 6.09, 8.44], [1.35, 9.93, 5.53], [4.61, 1.29, 0.79], [6.46, 9.55, 5.09], [8.53, 4.02, 2.59], [2.75, 1.1, 9.07], [2.81, 9.52, 7.57], [3.46, 5.67, 9.62], [0.53, 3.41, 1.4], [1.16, 9.55, 9.47], [0.88, 8.22, 7.05], [2.29, 1.65, 6.59], [9.73, 3.93, 9.46], [6.32, 3.34, 3.8], [9.51, 10.13, 7.93], [7.67, 3.48, 8.02], [3.04, 9.64, 0.7]], "P": [[6.19, 1.53, 5.28], [9.28, 10.03, 10.29], [3.86, 2.79, 7.98], [7.51, 5.81, 1.61], [1.35, 4.84, 10.21]], "Si": [[2.4, 4.01, 4.01], [4.92, 8.89, 6.97], [4.74, 10.24, 9.19], [5.04, 3.83, 0.45], [0.12, 0.02, 3.53], [9.27, 5.35, 4.88], [3.4, 0.78, 2.74]]}}, "density": {"method": "The volume that VASP's r²SCAN gave after the learned potential's quench.", "known_error": "Against 31 measured amorphous metals it was 3% high on average, and its root-mean-square error in a change was 9%.", "g_per_cm3": 7.15}}